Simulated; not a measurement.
{"formula": "MgNiO2", "space_group": "P4/mmm", "property": "relaxed structure and formation energy", "method": {"name": "r²SCAN+U (U = 2.4 eV on Ni)", "program": "dft", "known_error": "On oxides and halides with a U in our tests, it missed measured formation enthalpies by 0.03 eV per atom and volumes by 1% on average."}, "notes": ["A learned potential took the relaxation's first steps, and DFT finished it. No distortion of lower symmetry was looked for, except any that an order of spins or orbitals brings, so the crystal may be unstable against one.", "The hull is built from a list of measured and predicted phases of these elements, in the same method. Most of those were relaxed by a learned potential and then loosely by DFT, which in a few left the potential's cell as it was.", "The energies of the metals with a U, and of O₂, F₂ and Cl₂, each have a shift that is fitted to measured formation enthalpies.", "A label such as O1 counts that element's sites, in the structure's order.", "The formation energy is relative to hcp Mg, Ni's fitted energy and O₂'s fitted energy.", "Its gap is called direct or indirect in the zone of the magnetic cell, which is twice as large as the crystal's primitive cell and folds its bands.", "In our tests on oxides of divalent Mn or Ni, the gap in r²SCAN with a U was mostly too narrow, by up to 1.8 eV.", "r²SCAN+U can choose the wrong magnetic order, or give one to a crystal that really has none."], "structure": {"cell": {"a": 2.963, "c": 4.182}, "sites": [["Mg", "1a", 0, 0, 0], ["Ni", "1d", 0.5, 0.5, 0.5], ["O", "1b", 0, 0, 0.5], ["O", "1c", 0.5, 0.5, 0]], "relaxed_in": "r²SCAN+U (U = 2.4 eV on Ni)", "before_relaxation": {"source": "a calculated one from the Open Quantum Materials Database", "space_group": "P4/mmm", "cell": {"a": 2.957, "c": 4.176}, "sites": [["Mg", "1a", 0, 0, 0], ["Ni", "1d", 0.5, 0.5, 0.5], ["O", "1b", 0, 0, 0.5], ["O", "1c", 0.5, 0.5, 0]]}}, "values": {"formation_energy_eV_per_atom": -2.158, "energy_above_hull_meV_per_atom": 0, "band_gap_eV": 3.58, "gap_is_direct": false, "least_direct_gap_eV": 3.95, "density_g_per_cm3": 5.2, "volume_Å3_per_atom": 9.18, "magnetic_order": "antiferromagnetic", "kind_of_order_is_decided_in_this_method": true, "net_moment_μB_per_formula_unit": 0.0, "dimensions_of_bonding": 3, "is_polar": false, "nearest_neighbours_Å": {"Mg–O": 2.09, "Ni–O": 2.09}, "neighbours": {"Mg": "6 O (2 at 2.09 and 4 at 2.10 Å) [MgO₆ octahedron]", "Ni": "6 O (2 at 2.09 and 4 at 2.10 Å) [NiO₆ octahedron]", "O1": "2 Mg at 2.09 Å and 4 Ni at 2.10 Å", "O2": "2 Ni at 2.09 Å and 4 Mg at 2.10 Å"}, "shortest_distances_of_other_pairs_Å": {"Mg–Ni": 2.96, "Mg–Mg": 2.96, "Ni–Ni": 2.96}, "lowest_mixture_of_other_formulas": [{"formula": "MgNi3O4", "space_group": "Pm-3m", "share_of_atoms": 0.5, "formation_energy_eV_per_atom": -1.7, "structure_is_from": "our own calculations"}, {"formula": "Mg3NiO4", "space_group": "Pm-3m", "share_of_atoms": 0.5, "formation_energy_eV_per_atom": -2.607, "structure_is_from": "the Materials Project"}], "energy_above_that_mixture_meV_per_atom": -5}, "notes_on_the_results": {"notes": ["Another structure of this formula, one built by analogy with a form of MgCoO₂, in space group P2_1/m, lies 14 meV per atom above the crystal.", "Occupations of the d shells' natural orbitals, out of 1 for each spin, with U = 2.4 eV on Ni: Ni, majority 1.00 × 3, 0.99 × 2 and minority 1.00 × 3, 0.17, 0.16."]}, "run_times": {"relaxation_and_ground_state": ["The learned potential PET-OMat, first guess at the structure, which DFT may not use (4 atoms): 9 s on 4 vCPUs (AMD EPYC).", "r²SCAN+U single point, 10 runs: from 1 s (4 atoms, 256 k-points, light settings) to 16 s (8 atoms, 540 k-points, spin-polarised) on 4 vCPUs, summing to 59 s.", "r²SCAN+U relaxation, 2 runs (spin-polarised, 5 steps): 18 s (4 atoms, 256 k-points) and 41 s (8 atoms, 120 k-points) on 4 vCPUs (Intel Xeon).", "r²SCAN+U single point with band energies (8 atoms, 540 k-points, bands at 143 k-points, spin-polarised): 12 s on 16 vCPUs (AMD EPYC).", "r²SCAN+U single point with band energies (8 atoms, 540 k-points, bands at 9 k-points, spin-polarised): 21 s on 4 vCPUs (Intel Xeon).", "Together these used 13 vCPU-minutes."]}}